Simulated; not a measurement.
{"formula": "C12H8MoN2O4Zn", "space_group": "P2_1/m", "property": "refractive index and optical absorption", "method": {"name": "r²SCAN+rVV10 by independent particles, moved to HSE06's gap, without excitons, local fields, phonons or spin–orbit coupling", "program": "dft", "known_error": "In our tests on 54 crystals with direct gaps over 1.2 eV, it missed the refractive index measured below the gap by 3% on average, while Abbe numbers were about a quarter too high, and absorption near the edge was often only half the measured."}, "notes": ["Local fields would lower the index and the absorption most for light polarised perpendicular to its chains.", "The onsets share the error of HSE06's gap. In our tests on 25 oxides of early transition metals to which it gave 2 to 4 eV, HSE06 missed the measured gap, mostly an edge of absorption, by 0.4 eV on average, and was usually too wide.", "Coordinates of k are in the reciprocal axes of the conventional cell.", "The remaining notes are on the crystal's structure and ground state.", "The gap in r²SCAN+rVV10 is typically 20 to 30% too narrow, by our tests."], "values": {"refractive_index_at_long_wavelengths": 1.99, "electronic_permittivity": 3.97, "refractive_index_at_589_nm": 2.09, "refractive_index_at_589_nm_by_polarisation": {"along b": 1.73, "at 26° from a": 2.12, "at 15° from c": 2.36}, "birefringence_at_long_wavelengths": 0.51, "birefringence_at_589_nm": 0.628, "abbe_number": 13, "onset_of_direct_absorption_at_1_per_μm_eV": 3.57, "onset_above_band_gap_eV": 0.09, "onset_of_direct_absorption_at_10_per_μm_eV": 3.74, "direct_absorption_at_589_nm_per_μm": 0, "efficiency_of_an_ideal_solar_cell_0.5_μm_thick_by_direct_absorption_percent": 1.0}, "structure": {"cell": {"a": 8.681, "b": 6.336, "c": 10.572, "beta": 100.53}, "sites": [["N", "2e", 0.0669, 0.25, 0.3811], ["N", "2e", 0.1422, 0.25, 0.1461], ["H", "2e", 0.1325, 0.25, 0.5777], ["H", "2e", 0.1169, 0.25, 0.8273], ["H", "2e", 0.3079, 0.25, 0.0292], ["H", "2e", 0.5497, 0.25, 0.1894], ["H", "2e", 0.6183, 0.25, 0.9729], ["H", "2e", 0.6356, 0.25, 0.4299], ["H", "2e", 0.8272, 0.25, 0.8361], ["H", "2e", 0.8562, 0.25, 0.6173], ["Zn", "2e", 0.2896, 0.25, 0.3306], ["Mo", "2e", 0.4952, 0.25, 0.6768], ["C", "2e", 0.0331, 0.25, 0.4985], ["C", "2e", 0.0733, 0.25, 0.917], ["C", "2e", 0.1835, 0.25, 0.0318], ["C", "2e", 0.671, 0.25, 0.1774], ["C", "2e", 0.7093, 0.25, 0.0584], ["C", "2e", 0.7565, 0.25, 0.4161], ["C", "2e", 0.7893, 0.25, 0.2906], ["C", "2e", 0.8692, 0.25, 0.0431], ["C", "2e", 0.8787, 0.25, 0.5197], ["C", "2e", 0.9163, 0.25, 0.9226], ["C", "2e", 0.9485, 0.25, 0.2784], ["C", "2e", 0.9888, 0.25, 0.1529], ["O", "2e", 0.3568, 0.25, 0.775], ["O", "2e", 0.3972, 0.25, 0.5148], ["O", "4f", 0.3847, 0.5201, 0.2908]], "relaxed_in": "r²SCAN+rVV10", "starting_structure": "a measured one from the Crystallography Open Database"}, "ground_state": {"method": "r²SCAN+rVV10", "program": "dft", "energy_above_hull_meV_per_atom": 165, "magnetic_order": "none"}, "notes_on_the_results": {"notes": ["Every transition is moved up by 0.65 eV, which makes the least direct gap 3.55 eV, as in HSE06. The band gap in HSE06 is 3.48 eV, and without phonons nothing is absorbed between the two.", "The transition across r²SCAN+rVV10's least direct gap, at the zone-boundary point k = (0.5, 0, 0), is forbidden or nearly so: its Kane energy 2|p|²/m is under 0.01 eV. The first transition at that point whose mean Kane energy is 1 eV or more lies 0.19 eV higher.", "Some polarisation reaches 1 per μm at 3.55 eV, and at 3.80 eV all of them do, a spread of 0.25 eV. The first polarisation lies nearly perpendicular to the ab plane and the last along b, 90° apart.", "Up to 11 eV, the mean ε₂, smoothed, has 8 peaks, of which the lowest in energy and the most prominent are 3.7 at 3.9 eV, 5.4 at 4.7 eV, 5.4 at 5.9 eV and 3.8 at 7.8 eV."]}, "run_times": {"this_property": ["HSE06 single point with band energies (56 atoms, 18 k-points, bands at 6 k-points): 52 s on 32 vCPUs (AMD EPYC).", "r²SCAN+rVV10 single point with independent-particle optics, 2 runs (56 atoms, 36 k-points): 33 s (1 k-point for the optics, 89 empty bands) and 16 min (147 empty bands) on 16 vCPUs (AMD EPYC).", "Together these used 4.8 vCPU-hours."]}}